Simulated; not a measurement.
{"subject": "A step of wet etching: the Ge–H bond of GeH(GeH₃)₂–H, attacked in water by H₂O₂ with HF, as an oxidant, with 3 further water molecules", "context": "The cluster is a free molecule that stands for one site of germanium, with no lattice to hold it. The etchant is met in mixtures of HF and H₂O₂. Clusters and etchants are crossed systematically, so this needn't be a workable etch, and one step's rate isn't a film's etch rate.", "cluster_smiles": "[GeH3][GeH:1]([GeH3])[H:2]", "etchant_smiles": "[OH:3][OH:4].F", "numbered_atoms": "1 is the centre, 2 leaves it, and 3 or an atom like it attacks, and parts from 4. Protons on N, O, S and halogens are free to move, so the names are of the starting forms.", "total_charge": 0, "method": {"search": "A learned potential (OrbMol-v2), with a correction for the solvent that we fitted to DFT, searched at random for the complexes, intermediates and saddles, with protons passing directly or by way of the other molecules. It kept only paths on which the named etchant breaks the named bond, though a water may bind the centre too, and which leave the cluster's other bonds whole. So an attack by another of the molecules, on another bond or on a capping group may be faster. Most of that search ran on a quicker network that we taught to copy the potential, which then refined the lowest. All structures are closed shells, so no path by way of radicals, or of the solid's own electrons and holes, was searched.", "structures_and_vibrations": "B3LYP-D4 in PySCF, in a C-PCM continuum of water with SMD's radii (but at least 2 Å for metals), then converged the lowest candidates, followed each saddle downhill to both its ends by relaxations in short steps, and gave the vibrations, by differences of its forces. Its basis is def2-SVP on H to F, and def2-TZVP on heavier atoms without the main groups' f functions, with diffuse functions on N, chalcogens and halogens. Every structure, vibration and energy here is from DFT or beyond. ", "energies": "Final energies are single points by PySCF, in the def2-TZVPD basis with density fitting, in SMD's continuum of water at 25 °C, with SMD18's radii for Br and I and at least 2 Å for each metal. Elements past Kr have def2's scalar-relativistic core potentials, and there is no other relativity, no spin–orbit coupling and no counterpoise correction. The second continuum is C-PCM, with 1.2 times the van der Waals radii (1.32 Å for H, and at least 2.4 Å for metals) and no surface tensions. The values in a vacuum are on the same structures. There most ions with two or more negative charges don't bind their last electrons, which only the basis holds in. CCSD(T) is a composite estimate of its basis limit in a vacuum, with ωB97M-V's solvation energy added: Hartree–Fock in quadruple zeta, MP2's correlation extrapolated from triple and quadruple zeta (both by PySCF), and Psi4's DLPNO-CCSD(T) less its local MP2 in triple zeta, with its normal cut-offs, but for a tight one on pairs and looser ones on triples. The bases are jun-cc-pV(n+d)Z for H, B to F and Al to Cl, cc-pwCVnZ for the d block, and aug-cc-pwCVnZ less its highest diffuse shell for the heavier p block, with core potentials from Cu on. The d block's outer cores and the heavier p block's d shells are correlated, and other cores are frozen. On 14 small reactions of ours, the local approximation was 0.014 eV (0.6% of their mean size) from canonical CCSD(T) on average, and at most 0.04 eV (3%), and bound every complex a little too weakly.", "charges_and_bond_orders": "Charges, Wiberg's bond orders (both in intrinsic atomic orbitals) and frontier levels are ωB97M-V's in SMD. Atoms are numbered by their lines in that point's own structure, and angles are in degrees.", "free_energies": "A free energy adds to each method's energy the zero-point and thermal terms of a rigid rotor and harmonic oscillator, with Grimme's free-rotor entropy for soft modes, at 1 mol/L. Each state is the lowest arrangement that was found for it, with no symmetry number or entropy of conformers, so values are for one bond. Changes of conformer and of hydrogen bonds, the moves of protons away from an intermediate's centre or within the reactants' and products' complexes, and a metal's uptake of water are all taken to be fast.", "barriers_and_rates": "The barrier is the largest rise in free energy along the path, from the separate reactants, their complex, or any intermediate that is reached before that rise's top. B3LYP-D4, with estimated thermal terms, judges which minima off the path are so reached. But where such a minimum seemed deep enough to raise the barrier, and its way in lay within about 30 kJ/mol of that top, ωB97M-V at 25 °C settles it for all methods. Every method's barrier is along the path that is lowest by ωB97M-V, which needn't be its own lowest. Rates are Eyring's, with no tunnelling or recrossing. The continuum is that of pure water at 25 °C at every temperature, which is a rough stand-in for a hot or concentrated bath, and its own entropy is counted in the energy. Bringing molecules together costs a gas's entropy here, so a barrier from the separate reactants probably grows too fast with temperature, by roughly 15 kJ/mol in 100 K, and these rates give no reliable activation energy."}, "known_errors": "These calculations missed their check against measurements, in every method. On 31 measured rates of molecules in water, ωB97M-V's barriers are 13 kJ/mol (17%) off on average, which is over a hundredfold in rate. It orders 49 of 53 clearly different pairs of molecules' rates rightly, but its differences are about as far off as the measured ones are large. Against 19 etch rates of Si, Ge and their compounds, each taken as one site's barrier, it's 27 kJ/mol (30%) off, and orders only 16 of 21 clear pairs rightly, so it doesn't predict selectivities. Its 22 activation energies are 30 kJ/mol (51%) too low on average. No molecule tested an oxidation, fluoride's attack on Si, or any bond of Si or Ge but Si–O, and nothing tested HfO₂, ZrO₂, a low-k film or any III–V compound but AlN. For bonds of Ge, ωB97M-V rightly makes SiGe slower than Si in TMAH, but with a barrier 40 kJ/mol (46%) too high. That of Ge in H₂O₂ is 57 (83%) too high, which wrongly makes it slower than Si there, though it really etches far faster. In our oxidations by peroxides, ωB97M-V is on average 14 kJ/mol (about 12% of the barrier) above CCSD(T) at 100 highest saddles whose O–O is over 1.7 Å, by up to 49, but on average level with it at 292 shorter ones. So a barrier with a long O–O is probably too high, and its choice between two mechanisms with unlike O–O lengths is unreliable. The products' complex is the lowest oxidised form that was found, which may lie further steps beyond the last saddle. In our own tests, three new searches in place of the one, with an earlier and less thorough way of following them up, moved 102 barriers by 4 kJ/mol (6%) on average, 13 of them by over 10, and by at most 26. Converging and vibrating the structures again in a triple-zeta basis on every atom moved 21 smaller cases' barriers by 1.2 kJ/mol (1.4%) on average, and by at most 4. The forces leave out the grid's response. Adding it, on a finer grid, moved 34 structures' free energies by 0.3 kJ/mol on average (0.4% of a typical barrier), and by at most 3.", "separate_reactants": {"about": "The zero of every level is the cluster alone at 1 mol/L, and the etchant together with its waters at 1 mol/L, each in the continuum. That leaves out the coming together of HF and H₂O₂ from a dilute bath, whose free energy is +10 kJ/mol by ωB97M-V at 1 mol/L, from three waters round each.", "cluster": {"centre": "Ge2", "centre's_charge": 0.15, "centre's_neighbours": [{"atoms": "Ge2–H7", "group": "H, which leaves", "length_ang": 1.546, "bond_order": 0.97, "charge": -0.08}, {"atoms": "Ge2–Ge1", "group": "GeH₃", "length_ang": 2.437, "bond_order": 0.99, "charge": 0.28, "angle_from_the_leaving_atom": 110}, {"atoms": "Ge2–Ge3", "group": "GeH₃", "length_ang": 2.437, "bond_order": 0.99, "charge": 0.28, "angle_from_the_leaving_atom": 110}, {"atoms": "Ge2–H8", "group": "H", "length_ang": 1.546, "bond_order": 0.97, "charge": -0.08, "angle_from_the_leaving_atom": 107}], "highest_filled_eV": -9.348, "lowest_empty_eV": 1.337}, "etchant_with_its_waters": {"molecules": "H₂O₂ + HF + 3 H₂O", "highest_filled_eV": -10.851}}, "mechanism": "oxidation in one step", "lowest_path_found": [{"point": "the reactants' complex", "molecules": "Ge₃H₈ + H₂O₂ + HF + 3 H₂O", "free_energy_at_25_C_kJ_per_mol": {"ωB97M-V": 23.1, "PBE0-D3(BJ)": 21.4, "r²SCAN-D4": 24.4, "LC-ωPBE-D3(BJ)": 18.9, "ωB97M-V in C-PCM": 43.2}, "energy_without_thermal_terms_by_ωB97M-V_kJ_per_mol": -22.0, "centre": "Ge2", "centre's_charge": 0.14, "centre's_neighbours": [{"atoms": "Ge2–H4", "group": "H, which leaves", "length_ang": 1.546, "bond_order": 0.97, "charge": -0.07}, {"atoms": "Ge2–Ge1", "group": "GeH₃", "length_ang": 2.436, "bond_order": 0.99, "charge": 0.27, "angle_from_the_leaving_atom": 109}, {"atoms": "Ge2–Ge3", "group": "GeH₃", "length_ang": 2.436, "bond_order": 1.0, "charge": 0.27, "angle_from_the_leaving_atom": 109}, {"atoms": "Ge2–H14", "group": "H", "length_ang": 1.543, "bond_order": 0.96, "charge": -0.08, "angle_from_the_leaving_atom": 107}]}, {"point": "saddle 1", "what": "Between the two ends of its descents, Ge2–O6 forms, H4–O6 forms, Ge2–H4 breaks, O5–O6 breaks and H23 moves from F7 to O5.", "unstable_mode_per_cm": "968i", "that_mode_mostly_changes": ["H4–O6", "O5–H23", "Ge2–H4", "F7–H23"], "free_energy_at_25_C_kJ_per_mol": {"ωB97M-V": 145.9, "PBE0-D3(BJ)": 114.7, "r²SCAN-D4": 79.7, "LC-ωPBE-D3(BJ)": 164.0, "ωB97M-V in C-PCM": 163.3}, "energy_without_thermal_terms_by_ωB97M-V_kJ_per_mol": 102.9, "centre": "Ge2", "centre's_charge": 0.2, "centre's_neighbours": [{"atoms": "Ge2–H4", "group": "H, which leaves", "length_ang": 1.645, "bond_order": 0.66, "charge": 0.02}, {"atoms": "Ge2–Ge1", "group": "GeH₃", "length_ang": 2.439, "bond_order": 0.98, "charge": 0.29, "angle_from_the_leaving_atom": 106}, {"atoms": "Ge2–Ge3", "group": "GeH₃", "length_ang": 2.437, "bond_order": 0.98, "charge": 0.3, "angle_from_the_leaving_atom": 105}, {"atoms": "Ge2–O6", "group": "OH(O)", "length_ang": 2.984, "bond_order": 0.12, "charge": -0.43, "hydrogen_bonds_accepted": 0, "angle_from_the_leaving_atom": 10}, {"atoms": "Ge2–H14", "group": "H", "length_ang": 1.546, "bond_order": 0.96, "charge": -0.06, "angle_from_the_leaving_atom": 103}], "other_changing_bonds": [{"atoms": "H4–O6", "length_ang": 1.395, "bond_order": 0.27}, {"atoms": "O5–O6", "length_ang": 1.743, "bond_order": 0.67}, {"atoms": "O5–H23", "length_ang": 1.226, "bond_order": 0.41}, {"atoms": "F7–H23", "length_ang": 1.126, "bond_order": 0.42}]}, {"point": "the products' complex", "molecules": "Ge₃H₇F + 5 H₂O", "free_energy_at_25_C_kJ_per_mol": {"ωB97M-V": -353.3, "PBE0-D3(BJ)": -345.6, "r²SCAN-D4": -345.6, "LC-ωPBE-D3(BJ)": -350.2, "ωB97M-V in C-PCM": -330.1}, "energy_without_thermal_terms_by_ωB97M-V_kJ_per_mol": -411.3, "centre": "Ge2", "centre's_charge": 0.6, "centre's_neighbours": [{"atoms": "Ge2–H4", "group": "H(O), which leaves", "length_ang": 3.158, "bond_order": 0, "charge": 0.39}, {"atoms": "Ge2–Ge1", "group": "GeH₃", "length_ang": 2.444, "bond_order": 0.97, "charge": 0.28}, {"atoms": "Ge2–Ge3", "group": "GeH₃", "length_ang": 2.443, "bond_order": 0.97, "charge": 0.28}, {"atoms": "Ge2–F7", "group": "F", "length_ang": 1.852, "bond_order": 0.54, "charge": -0.57, "hydrogen_bonds_accepted": 1}, {"atoms": "Ge2–H14", "group": "H", "length_ang": 1.545, "bond_order": 0.94, "charge": -0.07}], "imaginary_modes_counted_as_real_per_cm": ["41i"]}], "barrier": {"at_25_C_kJ_per_mol": {"ωB97M-V": 145.9, "PBE0-D3(BJ)": 114.7, "r²SCAN-D4": 79.7, "LC-ωPBE-D3(BJ)": 164.0, "ωB97M-V in C-PCM": 163.3}, "range_over_the_methods_kJ_per_mol": 84.3, "that_range_as_percent_of_ωB97M-V's_barrier": 58, "by_ωB97M-V_it_runs": "from the separate reactants to saddle 1", "its_parts_by_ωB97M-V_kJ_per_mol": {"energy_in_a_vacuum": 112.8, "the_continuum": -9.9, "zero_point_energy": -8.5, "thermal_enthalpy": 1.7, "minus_T_times_entropy": 49.8}, "the_same_rise_by_the_structures'_B3LYP-D4_kJ_per_mol": 106.7}, "rates": [{"celsius": 25, "barrier_by_ωB97M-V_kJ_per_mol": 145.9, "log10_of_the_rate_per_second_with_1_mol_per_L_of_etchant_with_its_parts_together": {"ωB97M-V": -12.8, "PBE0-D3(BJ)": -7.3, "r²SCAN-D4": -1.2, "LC-ωPBE-D3(BJ)": -15.9, "ωB97M-V in C-PCM": -15.8}}, {"celsius": 80, "barrier_by_ωB97M-V_kJ_per_mol": 155.7, "log10_of_the_rate_per_second_with_1_mol_per_L_of_etchant_with_its_parts_together": {"ωB97M-V": -10.2, "PBE0-D3(BJ)": -5.5, "r²SCAN-D4": -0.4, "LC-ωPBE-D3(BJ)": -12.8, "ωB97M-V in C-PCM": -12.7}}], "net_reaction": {"about": "That bond's reaction with the neutral reagent, between separate molecules in the continuum with no explicit water, each at 1 mol/L but for water, which is pure. The path's own products may differ from these, as by taking up water. Against eight measured equilibria, ωB97M-V's net reactions are 28 kJ/mol (109%) too favourable for the four in which HF replaces a borate's OH, and 6 (47%) off on average for the rest.", "smiles": "OO + [GeH3][GeH2][GeH3] >> O + [OH][GeH]([GeH3])[GeH3]", "free_energy_at_25_C_kJ_per_mol": {"ωB97M-V": -351.1, "PBE0-D3(BJ)": -346.7, "r²SCAN-D4": -348.1, "LC-ωPBE-D3(BJ)": -351.4, "CCSD(T)": -360.8, "ωB97M-V in C-PCM": -342.4}, "energy_without_thermal_terms_by_ωB97M-V_kJ_per_mol": -367.5}, "starts_in_the_search": 9047, "doubts": ["Some of these results are doubtful; see the notes after them."], "series": ["Ge–H, with H or GeH₃ on the centre, in which what changes is the number of GeH₃ groups on the centre", "MH–H with two M′H₃ groups, in which what changes is the elements M and M′", "GeH(GeH₃)₂–H with each etchant"], "structures_ang": {"the separate cluster": ["Ge 0.078 -1.775 1.013", "Ge -0.942 0.286 0.205", "Ge 0.616 1.564 -1.163", "H 1.325 -1.458 1.865", "H -0.905 -2.591 1.881", "H 0.518 -2.656 -0.175", "H -2.202 -0.053 -0.624", "H -1.400 1.145 1.406", "H -0.028 2.865 -1.689", "H 1.074 0.728 -2.376", "H 1.867 1.945 -0.344"], "the reactants' complex": ["Ge 2.381 -0.791 -1.758", "Ge 0.319 0.498 -1.912", "Ge 0.598 2.661 -0.827", "H -0.036 0.717 -3.401", "O 0.121 -3.021 0.172", "O 0.781 -2.996 1.454", "F -2.360 -2.342 0.947", "O 0.860 -0.289 1.883", "O -2.876 1.623 0.106", "O -1.867 -0.195 1.826", "H 2.845 -0.904 -0.292", "H 2.215 -2.214 -2.329", "H 3.496 -0.080 -2.556", "H -0.853 -0.272 -1.268", "H 1.765 3.435 -1.477", "H 0.923 2.480 0.670", "H -0.673 3.532 -0.939", "H -2.157 -1.367 1.338", "H 0.899 -2.025 1.618", "H -0.823 -2.847 0.410", "H 1.272 0.014 2.708", "H 1.310 0.206 1.178", "H -2.614 1.300 -0.772", "H -2.452 2.494 0.172", "H -0.879 -0.126 1.842", "H -2.197 0.510 1.207"], "saddle 1": ["Ge -0.150 2.137 2.018", "Ge -1.955 1.462 0.524", "Ge -3.206 -0.492 1.267", "H -1.232 1.008 -0.882", "O 0.829 -0.292 -2.854", "O -0.298 0.392 -1.715", "F 2.883 0.520 -2.046", "O 0.561 -1.169 0.288", "O 0.562 -2.812 -1.912", "O 2.889 0.155 0.602", "H -0.654 3.212 3.002", "H 1.034 2.706 1.213", "H 0.333 0.912 2.818", "H -2.855 2.640 0.085", "H -2.209 -1.592 1.683", "H -4.111 -1.028 0.141", "H -4.077 -0.120 2.484", "H 1.410 -0.719 0.543", "H 0.010 -0.183 -0.943", "H 1.349 -3.372 -1.993", "H 0.751 -1.262 -2.624", "H -0.013 -1.152 1.070", "H 1.901 0.121 -2.428", "H 0.598 -2.439 -1.002", "H 2.699 1.008 1.024", "H 2.950 0.357 -0.363"], "the products' complex": ["Ge 3.050 -1.232 0.677", "Ge 1.388 0.101 1.875", "Ge 0.994 2.411 1.183", "H -0.243 -1.859 0.012", "O -3.092 -1.796 -1.130", "O -0.353 -2.190 -0.899", "F -0.210 -0.771 1.536", "O 0.511 0.111 -2.128", "O -1.534 1.846 -1.586", "O -2.575 0.365 0.483", "H 4.424 -0.986 1.328", "H 3.100 -0.812 -0.801", "H 2.681 -2.722 0.786", "H 1.458 -0.072 3.409", "H 1.276 2.568 -0.319", "H -0.462 2.800 1.492", "H 1.954 3.314 1.982", "H 0.228 -0.744 -1.716", "H -1.329 -2.162 -1.039", "H -1.778 0.032 0.936", "H -3.641 -2.444 -0.664", "H 1.293 0.378 -1.619", "H -1.137 2.668 -1.262", "H -0.762 1.261 -1.802", "H -2.221 0.959 -0.224", "H -3.017 -1.025 -0.512"]}, "notes_on_the_results": {"doubts": ["The structures' own method gives a barrier 39 kJ/mol lower, so ωB97M-V's own saddle may lie elsewhere."]}, "run_times": ["search by a learned potential (OrbMol-v2) plus a model of solvation (26 atoms): 556 s on 32 vCPUs (AMD EPYC).", "convergence of saddles, with the descents to their ends, by B3LYP-D4 in C-PCM water, in PySCF (26 atoms): 948 s on 8 vCPUs (AMD EPYC).", "relaxation of the lowest candidates by B3LYP-D4 in C-PCM water, in PySCF, 2 runs (26 atoms): 363 to 534 s each on 8 vCPUs (AMD EPYC).", "vibrations by B3LYP-D4 in C-PCM water, in PySCF, 4 runs (12 to 26 atoms): 214 to 1,416 s each on 16 vCPUs (AMD EPYC).", "search by a learned potential (OrbMol-v2) plus a model of solvation, 3 runs (11 to 15 atoms): 18 to 381 s each on 16 vCPUs (AMD EPYC).", "relaxation of the lowest candidates by B3LYP-D4 in C-PCM water, in PySCF, 5 runs (3 to 15 atoms): 17 to 128 s each on 4 vCPUs (AMD EPYC).", "vibrations by B3LYP-D4 in C-PCM water, in PySCF, 4 runs (3 to 15 atoms): 7 to 336 s each on 4 vCPUs (AMD EPYC).", "search by a learned potential (OrbMol-v2) plus a model of solvation, 2 runs (3 to 4 atoms): 10 to 60 s each on 4 vCPUs (AMD EPYC).", "def2-TZVPD single points in PySCF, in four functionals in SMD water, and in ωB97M-V also in C-PCM and a vacuum, 8 runs (3 to 26 atoms): 18 to 1,269 s each on 4 vCPUs (AMD EPYC, Intel Xeon)."]}